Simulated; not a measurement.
{"formula": "K2VSe3", "space_group": "P-1", "property": "electric field gradients and quadrupole couplings", "method": {"name": "r²SCAN+rVV10", "program": "dft", "known_error": "In our tests on 74 crystals, none a known magnet or with a U, 83 quadrupole couplings lay typically 10% from the measured ones, but small ones can be far off, and in four salts with nearly degenerate d orbitals Fe's Mössbauer splittings were mostly 1.6 to 3 times too large."}, "notes": ["The gradients are for atoms at rest. Vzz is the tensor's principal value of largest size. A coupling is the size of eQVzz/h, for the isotope's tabulated quadrupole moment Q (Stone, IAEA, INDC(NDS)-0833, 2021). A site's number counts its element's sites in the structure's order.", "The gradients are those of the magnetic state, whose order, uneven filling of the orbitals or slight distortion can give a site a gradient or an asymmetry that the structure's symmetry forbids. Where it makes a site's atoms differ, the largest is given. An NQR line leaves out the hyperfine field of that order, which would split it.", "The remaining notes are on the crystal's structure and ground state.", "Without a U, the gap in r²SCAN+rVV10 of a compound with moments on an open d shell can be several times too narrow.", "r²SCAN+rVV10 can choose the wrong magnetic order, or give one to a crystal that really has none."], "caution": "Some of these results are doubtful; see the notes after them.", "structure": {"cell": {"a": 6.907, "b": 7.275, "c": 8.442, "alpha": 73.62, "beta": 69.58, "gamma": 67.15}, "sites": [["K", "2i", 0.0879, 0.1886, 0.1395], ["K", "2i", 0.3556, 0.5471, 0.3106], ["V", "2i", 0.373, 0.0521, 0.6718], ["Se", "2i", 0.151, 0.3691, 0.722], ["Se", "2i", 0.2743, 0.9336, 0.4866], ["Se", "2i", 0.3889, 0.8196, 0.9153]], "relaxed_in": "r²SCAN+rVV10", "starting_structure": "a calculated one from the Open Quantum Materials Database"}, "values": {"sites": {"K1": {"Vzz_1e21_V_per_m2": 0.83, "asymmetry": 0.93, "isotope": "39K", "quadrupole_coupling_size_MHz": 1.22, "highest_NQR_line_MHz": 0.69}, "K2": {"Vzz_1e21_V_per_m2": -0.82, "asymmetry": 0.7, "isotope": "39K", "quadrupole_coupling_size_MHz": 1.2, "highest_NQR_line_MHz": 0.646}, "V": {"Vzz_1e21_V_per_m2": 5.22, "asymmetry": 0.6, "Vzz_axis": "at 33° to its shortest bond (to Se)", "isotope": "51V", "quadrupole_coupling_size_MHz": 6.56, "highest_NQR_line_MHz": 1.35}, "Se1": {"Vzz_1e21_V_per_m2": 3.89, "asymmetry": 0.85}, "Se2": {"Vzz_1e21_V_per_m2": 2.87, "asymmetry": 0.73}, "Se3": {"Vzz_1e21_V_per_m2": 3.84, "asymmetry": 0.74}}}, "ground_state": {"method": "r²SCAN+rVV10", "program": "dft", "energy_above_hull_meV_per_atom": 11, "magnetic_order": "antiferromagnetic"}, "notes_on_the_results": {"notes": ["By Löwdin's projections, V's d orbitals hold 3.79 electrons, and dxy + dx²−y² − (dxz + dyz)/2 − dz² is +0.42, with z along the axis of Vzz. These counts move charge from anions to cations, so they compare only between sites with like neighbours, and to about 0.03 electron. A positive imbalance makes Vzz more positive, but uneven p orbitals, which aren't counted, often outweigh it.", "Where the asymmetry is near 1, Vzz's sign and axis say little."]}, "run_times": {"this_property": ["r²SCAN+rVV10 single point with electric field gradients (24 atoms, 60 k-points, spin-polarised): 2.2 min on 16 vCPUs (AMD EPYC).", "r²SCAN+rVV10 single point (24 atoms, 60 k-points, spin-polarised): 3.1 min on 16 vCPUs (AMD EPYC).", "Together these used 85 vCPU-minutes."]}}